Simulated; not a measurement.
{"title": "Electromigration barriers: the Ru adatom on Ru2Al3(112)", "crystal": {"formula": "Ru2Al3", "structure": "Os2Al3 type", "space group": "I4/mmm (139)", "r²SCAN conventional cell's edges in Å, and its angles": [3.077, 3.077, 14.286, 90.0, 90.0, 90.0]}, "face": "An ideal cut, bare and relaxed, with no search for a reconstruction or segregation. It has Al and Ru outermost. Of this plane's 5 ideal cuts it's the lowest in r²SCAN, at the exact composition. Those cuts are all between whole layers. A face with only part of its top layer wasn't among them, and can be lower.", "method": "Plane-wave PAW DFT, in a periodic slab of 92 atoms, 8.9 Å thick, with its lowest layers held, about 15 Å of vacuum and a dipole correction, at the perfect crystal's lattice at 0 K, with no spin–orbit coupling or zero-point energy. The learned potential PET-MAD proposed the starting structures, and gives none of the values. Structures and vibrations are r²SCAN's, without spin, with 0.25 eV of Gaussian smearing and k-points about 0.21 Å⁻¹ apart. Energies are single points on an interpolated mesh that is twice as fine, extrapolated from 0.15 eV of smearing to none, each with a search for lower electronic and magnetic states at 0.27 Å⁻¹. PBEsol and RPBE take those structures, scaled to their own volumes of the crystal. The smooth cutoff's middle is 450 eV in r²SCAN and 360 eV in the others. The vibrations of the saddle of hop 2 and the saddle of hop 3 were run separately, in 17 minutes on an H100, and aren't among its listed runs.", "lab_check": "This method missed its lab check. The main method differed from 11 measured barriers of a metal's own adatom, on faces of Al, Cu, Ir, Rh and W, by 22% on average (9 too high), and gave no value for 1 more. Our limit for passing is 20%. Vacancies, formation energies and compounds' faces are unchecked.", "our_tests": "In r²SCAN, on pure metals, larger slabs moved 47 defects' easiest barriers on average by 5% of their mean size (0.29 eV at most, and 8 by over 10%), their formation energies by 10% (0.22 eV, and 22), and 39 activation energies by 4% (0.28 eV, and 7). Denser k-points moved barriers and activation energies by under 1% on average, and δD's prefactor by up to twofold. Compounds' faces weren't tested so. A search can miss a lower form or route. ", "about": "As this defect travels it carries 1 Ru atom with it. A migration barrier is the highest saddle of the lowest route found on which the defect advances without end, over the lowest form that has the same atoms, which needn't lie on that route. How much it carries depends on its number too, so the activation energy adds its formation energy, with atoms taken from or given to the bulk. That is an effective energy at 300 °C, with the chemical potentials that the bulk's single defects set at the exact composition. δD is its number per area in equilibrium, with its vibrations' entropy, times its diffusion coefficient and an atom's volume, on a terrace with no steps or thermal expansion. Neither δD nor the activation energy is given where it forms for under 0.15 eV in this slab, since a face with so cheap a defect wouldn't stay as it was cut. Rates are from classical harmonic transition-state theory, with the forms in equilibrium with each other, and are poor for barriers under about 0.15 eV. All methods use r²SCAN's vibrations of all the free atoms, in which any mode under 0.9 THz counts as that, but for a saddle's unstable one. Diffusion is that of a walk on the listed hops. A hop with no prefactor of its own takes that of r²SCAN's limiting one, and a form with no vibrations of its own takes the entropy of r²SCAN's lowest. The walk's count of parallel paths can be threefold off. The temperatures stand for a working chip, an accelerated test and the hottest step in making its wiring, at zero pressure. The current's force isn't calculated here. Lengths are in Å, volumes in Å³, charges in e and moments in μB. Bader charges are rough, and are left out where the program found their basins unstable.", "search": {"about": "The potential tried the extra atom's hops, alone and in exchange with a neighbour. The defect could have at most two further misplaced atoms or empty sites, within about 5 Å, and no deeper than 1.6 Å. That width left out its displaced neighbours. A second search, from another seed, went on from the first. It sought no saddle over 7 eV. r²SCAN screened the likely hops by single points, and refined the lowest routes by climbing-image elastic bands.", "on the potential": {"forms": 10, "elastic bands": 121}, "in r²SCAN": {"single points": 30, "relaxations": 5, "elastic bands": 5}}, "supercell": [[8.7033, -7.467, 0.0], [8.7033, 7.467, 0.0], [0.0, 0.0, 24.0]], "top layers of the clean face, in r²SCAN": {"Al": {"mean Bader charge": 1.48}, "Ru": {"mean Bader charge": -2.79}}, "forms, with energies over each method's lowest": [{"form": 1, "energy, eV": {"r²SCAN": 0.0, "PBEsol": 0.0, "RPBE": 0.0}, "in r²SCAN": {"parts": [{"part": "Ru adatom", "height over the top": 0.38, "straight beneath": "Ru, 8.9 down", "neighbours": {"Al": "1 at 2.42, 1 at 2.52, 2 at 2.55", "Ru": "1 at 2.61, 2 at 2.91"}, "Bader charge": -1.44, "moment": 1.13}], "structure": {"elements, in order": "Al24Ru16Al32Ru21", "positions": [[8.7033, -0.1135, 6.5], [8.7033, -4.9309, 7.3071], [8.7033, -2.2813, 8.1142], [10.8791, -0.7475, 8.5814], [10.8791, -5.565, 9.3885], [10.8791, -2.9154, 10.1956], [13.0549, -0.1135, 6.5], [4.3516, 2.5361, 7.3071], [13.0549, -2.2813, 8.1142], [15.2308, -0.7475, 8.5814], [6.5275, 1.902, 9.3885], [6.5275, 4.5516, 10.1956], [8.7033, 7.3535, 6.5], [8.7033, 2.5361, 7.3071], [8.7033, 5.1857, 8.1142], [2.1758, -0.7475, 8.5814], [10.8791, 1.902, 9.3885], [10.8791, 4.5516, 10.1956], [4.3516, -0.1135, 6.5], [13.0549, 2.5361, 7.3071], [4.3516, -2.2813, 8.1142], [6.5275, -0.7475, 8.5814], [6.5275, -5.565, 9.3885], [6.5275, -2.9154, 10.1956], [2.1758, 1.09, 6.8666], [10.8791, -3.4849, 7.7476], [8.7033, -7.011, 8.948], [8.7033, -4.1189, 9.829], [6.5275, 1.09, 6.8666], [6.5275, 3.9821, 7.7476], [4.3516, 0.456, 8.948], [4.3516, 3.3481, 9.829], [10.8791, 1.09, 6.8666], [10.8791, 3.9821, 7.7476], [8.7033, 0.456, 8.948], [8.7033, 3.3481, 9.829], [15.2308, 1.09, 6.8666], [6.5275, -3.4849, 7.7476], [13.0549, 0.456, 8.948], [13.0549, 3.3481, 9.829], [8.7027, -1.3876, 10.6424], [8.6958, -6.1869, 11.5024], [8.7025, -3.5282, 12.2799], [10.8791, -2.0301, 12.7327], [2.1758, 0.6262, 13.4018], [10.8792, -4.1088, 14.4925], [8.7013, -2.6986, 14.8785], [8.627, -7.4479, 15.4308], [13.0555, -1.3876, 10.6424], [4.3592, 1.2801, 11.5025], [13.0557, -3.5282, 12.2799], [6.5247, 5.4281, 12.7241], [6.5022, 0.6486, 13.5157], [6.5395, 3.3072, 14.4726], [13.0571, -2.6985, 14.8786], [4.428, 0.0192, 15.4309], [8.701, 6.083, 10.6428], [8.7005, 1.2794, 11.4792], [8.7014, 3.9382, 12.2718], [10.8791, 5.3999, 12.7398], [10.8791, 0.6453, 13.5165], [10.8791, 3.2746, 14.5145], [8.7492, 4.7296, 14.8882], [8.6534, 0.0311, 15.3786], [4.3539, -1.384, 10.6428], [13.0578, 1.2794, 11.4792], [4.3536, -3.5289, 12.2718], [6.5302, -2.0389, 12.7241], [15.2561, 0.6486, 13.5157], [6.5155, -4.1598, 14.4726], [4.3058, -2.7375, 14.8882], [13.1049, 0.0311, 15.3786], [10.8791, -0.1767, 11.0106], [10.8791, -4.7168, 11.9127], [8.7008, -0.8346, 13.0504], [8.7327, -5.3305, 14.0485], [10.8792, -1.3931, 15.119], [15.2319, -0.179, 11.0124], [6.5234, 2.7398, 11.9297], [13.0575, -0.8346, 13.0504], [4.3223, 2.1364, 14.0484], [15.2417, -1.4463, 15.1085], [2.1758, -0.1808, 11.0013], [10.8791, 2.7394, 11.9202], [8.7012, 6.6188, 13.0604], [8.699, 2.0877, 13.9801], [2.1758, -1.3483, 15.1066], [6.5263, -0.179, 11.0124], [6.5316, -4.7272, 11.9297], [4.3537, -0.8483, 13.0604], [13.0593, 2.0876, 13.9801], [6.5166, -1.4463, 15.1085], [2.1758, 1.1764, 15.7625]]}}}, {"form": 2, "energy, eV": {"r²SCAN": 0.82, "PBEsol": 0.7, "RPBE": 0.79}, "in r²SCAN": {"parts": [{"part": "Ru on Al's site", "site's depth under the top": 0.0, "moment": 1.3}, {"part": "Al adatom", "height over the top": 0.43, "straight beneath": "Ru, 8.9 down", "neighbours": {"Ru": "1 at 2.57, 1 at 2.62, 1 at 2.78, 1 at 2.92", "Al": "1 at 2.57, 2 at 2.65"}}], "the parts' distances from each other, from an antisite's lattice site": [2.44]}}, {"form": 3, "energy, eV": {"r²SCAN": 1.05, "RPBE": 0.83}, "in r²SCAN": {"parts": [{"part": "Ru adatom", "height over the top": 0.57, "straight beneath": "Al, 8.6 down", "neighbours": {"Ru": "1 at 2.30", "Al": "1 at 2.44, 2 at 2.58, 1 at 2.79"}, "moment": 1.13}]}}, {"form": 4, "energy, eV": {"r²SCAN": 1.4, "PBEsol": 1.31, "RPBE": 1.14}, "in r²SCAN": {"parts": [{"part": "Ru adatom", "height over the top": 0.83, "straight beneath": "Al, 6.0 down", "neighbours": {"Ru": "1 at 2.29", "Al": "1 at 2.38, 2 at 2.47"}}], "other atoms far off any site, with that distance": [["Ru", 0.69]]}}, {"form": 5, "energy, eV": {"r²SCAN": 1.43, "PBEsol": 1.2, "RPBE": 1.22}, "in r²SCAN": {"parts": [{"part": "Ru on Al's site", "site's depth under the top": 0.0, "moment": 0.66}, {"part": "Al adatom", "height over the top": 1.0, "straight beneath": "Ru, 2.4 down", "neighbours": {"Ru": "1 at 2.39, 1 at 2.48", "Al": "1 at 3.04, 2 at 3.12"}}], "the parts' distances from each other, from an antisite's lattice site": [2.34]}}], "hops, with energies likewise": [{"hop": 1, "from form": 3, "to form": 1, "moves": ["Ru goes 2.68 Å"], "saddle, eV": {"r²SCAN": 1.39, "PBEsol": 1.41, "RPBE": 1.23}, "r²SCAN Vineyard prefactor from form 1, THz": 5.7}, {"hop": 2, "from form": 1, "to form": 2, "moves": ["Ru goes 2.41 Å, from off the sites to Al's site", "Al goes 2.37 Å, from Al's site to off the sites"], "saddle, eV": {"r²SCAN": 1.54, "PBEsol": 1.42, "RPBE": 1.41}, "r²SCAN Vineyard prefactor from form 1, THz": 6.1}, {"hop": 3, "from form": 2, "to form": 5, "moves": ["Al goes 2.36 Å"], "saddle, eV": {"r²SCAN": 1.56, "PBEsol": 1.33, "RPBE": 1.36}, "r²SCAN Vineyard prefactor from form 1, THz": 7.7}, {"hop": 4, "from form": 4, "to form": 1, "moves": ["Ru goes 1.99 Å, from Ru's site to off the sites", "Ru goes 1.83 Å, from off the sites to Ru's site"], "saddle, eV": {"r²SCAN": 1.62, "PBEsol": 1.6, "RPBE": 1.45}}, {"hop": 5, "from form": 3, "to form": 4, "moves": ["Ru goes 2.92 Å"], "saddle, eV": {"r²SCAN": 1.82, "PBEsol": 1.97, "RPBE": 1.69}, "r²SCAN Vineyard prefactor from form 1, THz": 4.9}], "directions": {"along [-110]": {"the hops in one period of r²SCAN's route, each in some orientation and sense": [1, 1], "limiting hop": {"r²SCAN": 1, "PBEsol": 1, "RPBE": 1}, "migration barrier, eV": {"r²SCAN": 1.39, "PBEsol": 1.41, "RPBE": 1.23, "spread": "0.18 eV, or 13% of their mean size"}, "activation energy, with its formation, eV": {"r²SCAN": 2.41, "PBEsol": 2.57, "RPBE": 2.18, "spread": "0.39 eV, or 16% of their mean size"}, "rates": {"r²SCAN unstable mode, i THz": 1.9, "r²SCAN Vineyard prefactor from form 1, in the fixed cell, THz": 5.7, "log10 of the passages over one such saddle each way, per second, over the number of defects in the lowest form": {"100 °C": {"r²SCAN": -6.0, "PBEsol": -6.3, "RPBE": -3.9, "spread": 2.4}, "300 °C": {"r²SCAN": 0.6, "PBEsol": 0.3, "RPBE": 1.9, "spread": 1.6}, "400 °C": {"r²SCAN": 2.4, "PBEsol": 2.2, "RPBE": 3.5, "spread": 1.3}}}, "log10 of the defect's own diffusion coefficient at 300 °C, in cm²/s": {"r²SCAN": -14.5, "PBEsol": -14.4, "RPBE": -13.1}, "log10 of δD, in cm³/s": {"100 °C": {"r²SCAN": -43.4, "PBEsol": -45.4, "RPBE": -40.3, "spread": 5.1}, "300 °C": {"r²SCAN": -31.9, "PBEsol": -33.3, "RPBE": -30.0, "spread": 3.3}, "400 °C": {"r²SCAN": -28.8, "PBEsol": -29.9, "RPBE": -27.2, "spread": 2.7}}, "limiting saddle, in r²SCAN": {"moving atoms": [{"element": "Ru", "off the straight line": 0.26, "neighbours": {"Ru": "1 at 2.30", "Al": "1 at 2.37, 1 at 2.59, 1 at 2.72"}, "Bader charge": -1.15, "moment": 1.57}], "structure": {"elements, in order": "Al24Ru16Al32Ru21", "positions": [[8.7033, -0.1135, 6.5], [8.7033, -4.9309, 7.3071], [8.7033, -2.2813, 8.1142], [10.8791, -0.7475, 8.5814], [10.8791, -5.565, 9.3885], [10.8791, -2.9154, 10.1956], [13.0549, -0.1135, 6.5], [4.3516, 2.5361, 7.3071], [13.0549, -2.2813, 8.1142], [15.2308, -0.7475, 8.5814], [6.5275, 1.902, 9.3885], [6.5275, 4.5516, 10.1956], [8.7033, 7.3535, 6.5], [8.7033, 2.5361, 7.3071], [8.7033, 5.1857, 8.1142], [2.1758, -0.7475, 8.5814], [10.8791, 1.902, 9.3885], [10.8791, 4.5516, 10.1956], [4.3516, -0.1135, 6.5], [13.0549, 2.5361, 7.3071], [4.3516, -2.2813, 8.1142], [6.5275, -0.7475, 8.5814], [6.5275, -5.565, 9.3885], [6.5275, -2.9154, 10.1956], [2.1758, 1.09, 6.8666], [10.8791, -3.4849, 7.7476], [8.7033, -7.011, 8.948], [8.7033, -4.1189, 9.829], [6.5275, 1.09, 6.8666], [6.5275, 3.9821, 7.7476], [4.3516, 0.456, 8.948], [4.3516, 3.3481, 9.829], [10.8791, 1.09, 6.8666], [10.8791, 3.9821, 7.7476], [8.7033, 0.456, 8.948], [8.7033, 3.3481, 9.829], [15.2308, 1.09, 6.8666], [6.5275, -3.4849, 7.7476], [13.0549, 0.456, 8.948], [13.0549, 3.3481, 9.829], [8.7043, -1.3823, 10.6435], [8.6944, -6.1982, 11.4079], [8.6925, -3.5046, 12.2899], [10.8871, -2.0034, 12.7021], [2.2076, 0.63, 13.527], [11.0196, -4.0446, 14.3668], [8.7336, -2.7487, 15.1143], [8.7365, -7.4937, 15.4974], [13.0542, -1.3878, 10.6394], [4.3536, 1.2751, 11.4862], [13.0617, -3.5255, 12.2794], [6.5443, 5.4285, 12.75], [6.5438, 0.6229, 13.525], [6.5542, 3.2724, 14.504], [13.1492, -2.6777, 14.8945], [4.3696, -0.0112, 15.3951], [8.7084, 6.0775, 10.6555], [8.7036, 1.2662, 11.4992], [8.7044, 3.9302, 12.2662], [10.8673, 5.4259, 12.7546], [10.8906, 0.6362, 13.5414], [10.8873, 3.2828, 14.5046], [8.7183, 4.7458, 14.8614], [8.7374, 0.02, 15.3815], [4.3549, -1.3856, 10.6395], [13.0591, 1.2842, 11.48], [4.3449, -3.5203, 12.2549], [6.5181, -2.0453, 12.7318], [15.2273, 0.6529, 13.5111], [6.5464, -4.1684, 14.466], [4.357, -2.7477, 14.8586], [13.0604, 0.0514, 15.3693], [10.8799, -0.1702, 11.0104], [10.8607, -4.7392, 11.9228], [8.7042, -0.8732, 13.076], [8.6918, -5.4044, 13.9338], [10.9285, -1.4712, 15.1057], [15.2319, -0.1903, 11.0106], [6.5264, 2.733, 11.9333], [13.0695, -0.8281, 13.0446], [4.3792, 2.0841, 14.0041], [15.264, -1.384, 15.1321], [2.1815, -0.1827, 11.015], [10.8777, 2.7356, 11.9275], [8.7063, 6.6739, 13.0762], [8.7134, 2.0992, 13.9958], [2.2012, -1.4046, 15.1481], [6.53, -0.1791, 11.0162], [6.5293, -4.7288, 11.908], [4.3539, -0.8429, 13.0555], [13.0702, 2.1207, 13.9821], [6.5431, -1.4544, 15.1254], [0.982, 2.3266, 15.9932]]}}}, "across [-110]": {"the hops in one period of r²SCAN's route, each in some orientation and sense": [5, 4, 1], "limiting hop": {"r²SCAN": 5, "PBEsol": 5, "RPBE": 5}, "migration barrier, eV": {"r²SCAN": 1.82, "PBEsol": 1.97, "RPBE": 1.69, "spread": "0.28 eV, or 15% of their mean size"}, "activation energy, with its formation, eV": {"r²SCAN": 2.84, "PBEsol": 3.13, "RPBE": 2.64, "spread": "0.49 eV, or 17% of their mean size"}, "rates": {"r²SCAN unstable mode, i THz": 1.8, "r²SCAN Vineyard prefactor from form 1, in the fixed cell, THz": 4.9, "log10 of the passages over one such saddle each way, per second, over the number of defects in the lowest form": {"100 °C": {"r²SCAN": -11.8, "PBEsol": -13.9, "RPBE": -10.2, "spread": 3.7}, "300 °C": {"r²SCAN": -3.3, "PBEsol": -4.6, "RPBE": -2.2, "spread": 2.4}, "400 °C": {"r²SCAN": -0.9, "PBEsol": -2.0, "RPBE": 0.0, "spread": 2.0}}}, "log10 of the defect's own diffusion coefficient at 300 °C, in cm²/s": {"r²SCAN": -17.2, "PBEsol": -18.6, "RPBE": -16.1}, "log10 of δD, in cm³/s": {"100 °C": {"r²SCAN": -48.2, "PBEsol": -52.1, "RPBE": -45.5, "spread": 6.6}, "300 °C": {"r²SCAN": -34.7, "PBEsol": -37.4, "RPBE": -33.1, "spread": 4.3}, "400 °C": {"r²SCAN": -31.0, "PBEsol": -33.3, "RPBE": -29.6, "spread": 3.7}}, "limiting saddle, in r²SCAN": {"moving atoms": [{"element": "Ru", "off the straight line": 0.17, "neighbours": {"Al": "1 at 2.29, 1 at 2.32", "Ru": "1 at 2.58, 1 at 2.80"}, "moment": 1.42}], "structure": {"elements, in order": "Al24Ru16Al32Ru21", "positions": [[8.7033, -0.1135, 6.5], [8.7033, -4.9309, 7.3071], [8.7033, -2.2813, 8.1142], [10.8791, -0.7475, 8.5814], [10.8791, -5.565, 9.3885], [10.8791, -2.9154, 10.1956], [13.0549, -0.1135, 6.5], [4.3516, 2.5361, 7.3071], [13.0549, -2.2813, 8.1142], [15.2308, -0.7475, 8.5814], [6.5275, 1.902, 9.3885], [6.5275, 4.5516, 10.1956], [8.7033, 7.3535, 6.5], [8.7033, 2.5361, 7.3071], [8.7033, 5.1857, 8.1142], [2.1758, -0.7475, 8.5814], [10.8791, 1.902, 9.3885], [10.8791, 4.5516, 10.1956], [4.3516, -0.1135, 6.5], [13.0549, 2.5361, 7.3071], [4.3516, -2.2813, 8.1142], [6.5275, -0.7475, 8.5814], [6.5275, -5.565, 9.3885], [6.5275, -2.9154, 10.1956], [2.1758, 1.09, 6.8666], [10.8791, -3.4849, 7.7476], [8.7033, -7.011, 8.948], [8.7033, -4.1189, 9.829], [6.5275, 1.09, 6.8666], [6.5275, 3.9821, 7.7476], [4.3516, 0.456, 8.948], [4.3516, 3.3481, 9.829], [10.8791, 1.09, 6.8666], [10.8791, 3.9821, 7.7476], [8.7033, 0.456, 8.948], [8.7033, 3.3481, 9.829], [15.2308, 1.09, 6.8666], [6.5275, -3.4849, 7.7476], [13.0549, 0.456, 8.948], [13.0549, 3.3481, 9.829], [8.7049, -1.3856, 10.6418], [8.6979, -6.1948, 11.4933], [8.7033, -3.5463, 12.2564], [10.883, -2.039, 12.732], [2.1761, 0.6062, 13.4919], [11.0082, -4.2416, 14.3557], [8.4642, -2.5981, 14.7764], [8.7221, -7.4348, 15.4079], [13.0524, -1.3828, 10.6498], [4.3641, 1.2661, 11.4644], [13.0637, -3.5251, 12.272], [6.5246, 5.4458, 12.7369], [6.548, 0.6595, 13.4512], [6.5372, 3.3207, 14.4649], [13.0991, -2.7188, 14.9028], [4.2269, 0.037, 15.3793], [8.7016, 6.0863, 10.6468], [8.6991, 1.292, 11.471], [8.698, 3.9509, 12.2619], [10.8711, 5.4085, 12.7409], [10.8805, 0.6419, 13.544], [10.8759, 3.2637, 14.5359], [8.6829, 4.7523, 14.8678], [8.8674, 0.0906, 15.3966], [4.3501, -1.3957, 10.6389], [13.0555, 1.2785, 11.4908], [4.3498, -3.5337, 12.2784], [6.5198, -2.04, 12.7635], [15.2313, 0.645, 13.5117], [6.4598, -4.243, 14.5119], [4.3539, -2.7018, 14.8696], [12.8291, -0.023, 15.411], [10.8748, -0.182, 11.0174], [10.8757, -4.7496, 11.9132], [8.7191, -0.8096, 13.0659], [8.7076, -5.2979, 14.1259], [10.8094, -1.698, 15.1819], [15.2273, -0.174, 11.0106], [6.5329, 2.7476, 11.9028], [13.0395, -0.8323, 13.0712], [4.4162, 2.0592, 13.9506], [15.213, -1.377, 15.1193], [2.1753, -0.1841, 11.0088], [10.8745, 2.7399, 11.9296], [8.6997, 6.6586, 13.066], [8.693, 2.1242, 13.9853], [2.1507, -1.4331, 15.1262], [6.5316, -0.1892, 11.0072], [6.5353, -4.7351, 11.9372], [4.3424, -0.8472, 13.0446], [13.0447, 2.0852, 14.0054], [6.4694, -1.2363, 15.1267], [1.0489, 3.6717, 16.2508]]}}}}, "for reference, copper's adatom on (111), calculated alike": {"migration barrier, eV": {"r²SCAN": 0.05, "PBEsol": 0.05, "RPBE": 0.05}, "activation energy, with its formation, eV": {"r²SCAN": 0.94, "PBEsol": 0.99, "RPBE": 0.75}}, "doubts": ["In r²SCAN the Ru vacancy on (112) forms for under 0.15 eV, so in equilibrium this face wouldn't stay as it was cut.", "Some of these results are doubtful; see the notes after them."], "notes_on_the_results": {"doubts": ["The search found other magnetic states, lower by up to 0.19 eV in r²SCAN and 0.04 eV in RPBE. Their energies are used, but their structures weren't relaxed again. r²SCAN tends to overstate metals' magnetism.", "In r²SCAN the Al adatom on (112) forms for under 0.15 eV, so in equilibrium this face wouldn't stay as it was cut.", "Among the single defects, which set the chemical potentials: The search found other magnetic states, lower by up to 0.53 eV in r²SCAN, 0.19 eV in PBEsol and 0.26 eV in RPBE. Their energies are used, but their structures weren't relaxed again. r²SCAN tends to overstate metals' magnetism."]}, "run_times": ["r²SCAN relaxation of the crystal, and its stresses in each functional, in the DFT code (5 atoms): 140 s on 16 vCPUs (AMD EPYC).", "r²SCAN relaxation of the clean face in the DFT code (23 atoms): 13 s on 16 vCPUs (AMD EPYC).", "r²SCAN relaxation, 8 runs (92 to 93 atoms): 10 to 18 s each on one H100.", "r²SCAN single point, with a search for lower electronic states, in the DFT code, 11 runs (92 to 93 atoms): 28 to 43 s each on one H100.", "PBEsol single point, with a search for lower electronic states, in the DFT code, 11 runs (92 to 93 atoms): 14 to 26 s each on one H100.", "RPBE single point, with a search for lower electronic states, in the DFT code, 11 runs (92 to 93 atoms): 14 to 28 s each on one H100.", "r²SCAN vibrations in the DFT code (92 atoms): 74 s on one H100.", "search for forms and paths on a learned potential, 2 runs (93 atoms): 1,163 to 1,344 s each on 16 vCPUs (AMD EPYC).", "r²SCAN single points on proposed structures in the DFT code, 6 runs (93 atoms): 17 to 24 s each on one H100.", "r²SCAN climbing-image elastic band in the DFT code, 8 runs (93 atoms): 27 to 54 s each on one H100.", "r²SCAN vibrations, for some of the atoms, in the DFT code, 11 runs (93 atoms): 86 to 137 s each on one H100."]}